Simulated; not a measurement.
{"material": "K3Hg11", "space_group": "Immm (71)", "method": "Plane-wave PAW DFT in our DFT code, on a perfect, fully ordered crystal, which may really be disordered, or stable only at another pressure or temperature. The main method, r²SCAN, relaxed it at 0 K within its space group, and searched its primitive cell for a lower electronic or magnetic state. Its Fermi surface is in r²SCAN, PBEsol, LAK (the meta-GGA of Lebeda, Aschebrock and Kümmel), HSE06 and r²SCAN with spin–orbit coupling, all from that structure and any moments, with no further search. Spin–orbit coupling is left out unless it's named. The interpolated bands were cut into sheets at a row of energies, for a thermal mean at 295 K, and Chambers's formula was summed over the electrons' semiclassical orbits on them, without magnetic breakdown. Except in any section on phonons, the scattering isn't calculated. Every state is assumed to have either the same mean free path λ or the same relaxation time, whose size then cancels from the weak-field Hall coefficient. In r²SCAN, PBEsol, LAK, HSE06 and r²SCAN with spin–orbit coupling the sheets are the program's coarser ones, since the run with the usual ones failed. The Hall tensors for assumed scattering in r²SCAN, PBEsol, LAK, HSE06 and r²SCAN with spin–orbit coupling, at 295 K, and any bands' parts of them, come instead from further runs, in which our own code summed the weak-field limit of Chambers's formula over the sheets' triangles, with no orbits. Those sheets were cut at the usual accuracy.", "definitions": "The Hall tensor R is that of E = (R B) × J, and is negative for electrons. Its mean is a third of its trace. The Hall density is 1/|eR|, from that mean, and counts the carriers only for a single round pocket. ρλ is the resistivity times an equal path, and its mean is that of the mean conductivity. The Hall mobility is the size of the mean R over the mean resistivity, so in an anisotropic metal it mixes directions. It's left out where the anisotropy is extreme, or puts it above the mobility for every choice of axes. The ballistic conductance is per area of the named plane. x lies along a, y in the plane of a and b, and z at right angles to both.", "tests": "Our tests, as shares of a Hall tensor's largest component (or of 0.5e-10 m³/C, if that is more), for assumed scattering: in the main method, finer meshes and sheets moved about 4,000 metals' tensors at 0 K by a median 0.3%, about one in 100 by over 10%, and the worst by 56%. Our own sum over the triangles stands in for the orbits where the usual sheets failed, where ρλ differs over tenfold between directions, or where the tensors at 0 and 295 K lie very far apart. In PBEsol, VASP with BoltzTraP2 repeated 131 cells of up to 8 atoms within a median 2.5% for equal paths and 5% for equal times, though a tenth were over about 20% off, and the worst 73%. The finer settings moved the mean transverse magnetoresistance at 100 T nm by a median 0.3% of itself and up to 20%, where it's over 0.001%. HSE06's k-mesh is twice as coarse as the others', and neither it nor the phonons' meshes were tested.", "lab_check": "Our Hall coefficients missed their lab check, which was fixed beforehand for equal paths. In 15 nonmagnetic compounds at room temperature, two of them silicides and none an aluminide, the main method's differed from the measured ones by a median 59%, with one sign wrong, and 5 of 14 elements' signs were wrong too. For equal times the compounds' differed by 57%, with no sign wrong. With the phonons' own scattering they differed by 39%, with no sign wrong, in the 14 that gave a value. Most of the measurements are of films or were read off figures, and three doubtful ones were left out. Other studies of three of our worst misses, which we looked for only afterwards, differ from those used by up to tenfold and lie nearer to ours, so these figures may overstate our errors up to twofold.", "series": ["The Hg–K system: Hall coefficients"], "doubts": ["Some of these results are doubtful; see the notes after them."], "with_the_phonons'_scattering": "Its phonons weren't calculated, so its stability is unchecked too.", "Hall_coefficient_at_295_K_for_assumed_scattering_1e-10_m3_C": {"r²SCAN": {"equal_mean_free_paths": {"field along a": -6.2, "field along b": 7.17, "field along c": 2.65, "mean": 1.21}, "equal_relaxation_times": {"field along a": -8.73, "field along b": 1.05, "field along c": -0.609, "mean": -2.76}}, "PBEsol": {"equal_mean_free_paths": {"field along a": -6.95, "field along b": 5.67, "field along c": 2.28, "mean": 0.334}, "equal_relaxation_times": {"field along a": -7.8, "field along b": 0.866, "field along c": 0.116, "mean": -2.27}}, "LAK": {"equal_mean_free_paths": {"field along a": -5.79, "field along b": 6.18, "field along c": -5.2, "mean": -1.6}, "equal_relaxation_times": {"field along a": -12.2, "field along b": -2.71, "field along c": -8.65, "mean": -7.84}}, "HSE06": {"equal_mean_free_paths": {"field along a": -7.07, "field along b": 5.41, "field along c": 0.555, "mean": -0.369}, "equal_relaxation_times": {"field along a": -6.19, "field along b": 1.55, "field along c": 0.625, "mean": -1.34}}, "r²SCAN with spin–orbit coupling": {"equal_mean_free_paths": {"field along a": -4.49, "field along b": 8.02, "field along c": 0.195, "mean": 1.24}, "equal_relaxation_times": {"field along a": -5.64, "field along b": 2.56, "field along c": -2.07, "mean": -1.72}}}, "its_mean_for_equal_paths": {"sign": "The methods disagree on its sign.", "range_across_methods_1e-10_m3_C": 2.84, "as_percent_of_their_mean_size": 300.0, "equal_times_give_the_opposite_sign_in": ["r²SCAN", "PBEsol", "r²SCAN with spin–orbit coupling"]}, "from_that_mean": {"LAK": {"sign": "as of electrons", "Hall_density_1e22_per_cm3": 3.9, "Hall_density_per_atom": 1.15, "Hall_mobility_for_each_nm_of_path_cm2_V_s": 0.526}}, "by_band_in_r²SCAN_for_equal_paths": {"about": "The bands near the Fermi level, upwards in energy, but for those with next to no part. Two that a screw axis sticks together on a face of the zone count as one.", "bands": [{"percent_of_the_conductivity": 7.0, "part_of_the_mean_Hall_coefficient_1e-10_m3_C": 3.53}, {"percent_of_the_conductivity": 27.9, "part_of_the_mean_Hall_coefficient_1e-10_m3_C": 5.38}, {"percent_of_the_conductivity": 47.3, "part_of_the_mean_Hall_coefficient_1e-10_m3_C": 4.28}, {"percent_of_the_conductivity": 17.8, "part_of_the_mean_Hall_coefficient_1e-10_m3_C": -12.0}, {"percent_of_the_conductivity": 0.0, "part_of_the_mean_Hall_coefficient_1e-10_m3_C": -0.022}]}, "magnetoresistance": {"about": "The rise of the resistivity in a field, in % and to no finer than 0.001, for equal paths. It depends only on the field times the path. A mean is over fields and currents along x, y and z. These values have no lab check.", "transverse_mean": {"r²SCAN": {"100 T nm": 7.2, "1000 T nm": 130.0}, "PBEsol": {"100 T nm": 7.3, "1000 T nm": 140.0}, "LAK": {"100 T nm": 6.6, "1000 T nm": 120.0}, "HSE06": {"100 T nm": 7.4, "1000 T nm": 150.0}, "r²SCAN with spin–orbit coupling": {"100 T nm": 6.3, "1000 T nm": 130.0}}, "longitudinal_mean": {"r²SCAN": {"100 T nm": 4.0, "1000 T nm": 47.0}, "PBEsol": {"100 T nm": 3.9, "1000 T nm": 45.0}, "LAK": {"100 T nm": 3.9, "1000 T nm": 47.0}, "HSE06": {"100 T nm": 3.8, "1000 T nm": 44.0}, "r²SCAN with spin–orbit coupling": {"100 T nm": 3.3, "1000 T nm": 41.0}}, "in_r²SCAN_at_100_T_nm": {"field along x": {"current along x": 2.5, "current along y": 9.0, "current along z": 8.2}, "field along y": {"current along x": 4.8, "current along y": 5.3, "current along z": 8.4}, "field along z": {"current along x": 4.6, "current along y": 8.2, "current along z": 4.3}}}, "Fermi_surface": {"r²SCAN": {"rho_lambda_1e-16_ohm_m2": {"along a": 26.0, "along b": 32.9, "along c": 30.1, "mean": 29.4}, "mean_speed_1e5_m_s": 6.49, "ballistic_conductance_1e15_S_m2": {"(001)": 0.241, "(100)": 0.268, "(010)": 0.231, "(110)": 0.263, "(101)": 0.272, "(011)": 0.242, "(111)": 0.267}}, "PBEsol": {"rho_lambda_1e-16_ohm_m2": {"along a": 25.1, "along b": 31.5, "along c": 29.3, "mean": 28.4}, "mean_speed_1e5_m_s": 6.42, "ballistic_conductance_1e15_S_m2": {"(001)": 0.249, "(100)": 0.278, "(010)": 0.238, "(110)": 0.273, "(101)": 0.282, "(011)": 0.252, "(111)": 0.277}}, "LAK": {"rho_lambda_1e-16_ohm_m2": {"along a": 28.1, "along b": 33.1, "along c": 30.5, "mean": 30.4}, "mean_speed_1e5_m_s": 6.6, "ballistic_conductance_1e15_S_m2": {"(001)": 0.233, "(100)": 0.248, "(010)": 0.228, "(110)": 0.247, "(101)": 0.256, "(011)": 0.237, "(111)": 0.253}}, "HSE06": {"rho_lambda_1e-16_ohm_m2": {"along a": 25.1, "along b": 32.0, "along c": 29.8, "mean": 28.7}, "mean_speed_1e5_m_s": 7.2, "ballistic_conductance_1e15_S_m2": {"(001)": 0.245, "(100)": 0.277, "(010)": 0.234, "(110)": 0.272, "(101)": 0.28, "(011)": 0.249, "(111)": 0.275}}, "r²SCAN with spin–orbit coupling": {"rho_lambda_1e-16_ohm_m2": {"along a": 27.0, "along b": 36.6, "along c": 34.2, "mean": 32.1}, "mean_speed_1e5_m_s": 5.99, "ballistic_conductance_1e15_S_m2": {"(001)": 0.215, "(100)": 0.255, "(010)": 0.207, "(110)": 0.248, "(101)": 0.256, "(011)": 0.22, "(111)": 0.249}}}, "at_0_K": {"Hall_coefficient_1e-10_m3_C": {"r²SCAN": {"equal_mean_free_paths": {"field along a": -2.52, "field along b": 11.7, "field along c": 6.32, "mean": 5.18}, "equal_relaxation_times": {"field along a": -8.58, "field along b": 2.26, "field along c": 0.248, "mean": -2.02}}}, "largest_change_of_a_component_with_finer_meshes_and_sheets_in_r²SCAN": {"equal_mean_free_paths": {"1e-10_m3_C": 0.025, "percent_of_the_largest_component": 0.2}, "equal_relaxation_times": {"1e-10_m3_C": 0.028, "percent_of_the_largest_component": 0.3}}}, "copper_calculated_likewise": {"Hall_coefficient_at_295_K_1e-10_m3_C": {"with_the_phonons'_scattering": {"r²SCAN": -0.399, "PBEsol": -0.389, "RPBE": -0.477}, "equal_mean_free_paths": {"r²SCAN": -0.357, "PBEsol": -0.358, "LAK": -0.35, "HSE06": -0.375}, "equal_relaxation_times": {"r²SCAN": -0.452, "PBEsol": -0.453, "LAK": -0.444, "HSE06": -0.472}}, "transverse_magnetoresistance_at_100_T_nm_percent": {"r²SCAN": 0.027, "PBEsol": 0.027, "LAK": 0.027, "HSE06": 0.028}}, "structure_in_r²SCAN": {"conventional_cell": {"lengths_A": [5.1938, 10.6207, 14.9947], "angles_deg": [90.0, 90.0, 90.0]}, "primitive_vectors_A": [[-2.5969, 5.3103, 7.4974], [2.5969, -5.3103, 7.4974], [2.5969, 5.3103, -7.4974]], "fractional_sites": [["K", 0.0, 0.0, 0.0], ["K", 0.3027, 0.3027, 0.0], ["K", 0.6973, 0.6973, 0.0], ["Hg", 0.5, 0.0, 0.5], ["Hg", 0.6939, 0.5, 0.1939], ["Hg", 0.3061, 0.5, 0.8061], ["Hg", 0.424, 0.1375, 0.2864], ["Hg", 0.8511, 0.1375, 0.7136], ["Hg", 0.1489, 0.8625, 0.2864], ["Hg", 0.576, 0.8625, 0.7136], ["Hg", 0.6947, 0.3345, 0.3602], ["Hg", 0.9742, 0.3345, 0.6398], ["Hg", 0.0258, 0.6655, 0.3602], ["Hg", 0.3053, 0.6655, 0.6398]]}, "notes_on_the_results": {"doubts": ["The mean Hall coefficient's sign depends on the scattering: r²SCAN's for equal paths is the opposite of that for equal times, and so may be wrong.", "In r²SCAN its bands' parts of the mean Hall coefficient for equal paths nearly cancel, so unequal scattering could change even its sign."]}, "run_times": ["relaxation of the crystal in our DFT code, with no result as it ran out of memory: 992 s on 32 vCPUs (AMD EPYC).", "r²SCAN relaxation of the crystal, with a search for lower electronic states, in our DFT code (14 atoms): 128 s on one H100.", "r²SCAN Fermi sheets at 295 K, with their orbits in a magnetic field, in our DFT code, in which at least one calculation stopped for want of memory: 578 s on 16 vCPUs (Intel Xeon).", "r²SCAN Fermi sheets at 295 K, with their orbits in a magnetic field, in our DFT code (14 atoms): 116 s on 16 vCPUs (AMD EPYC).", "r²SCAN Fermi sheets at 0 K, with their orbits in a magnetic field, in our DFT code, 2 runs (14 atoms): 253 to 636 s each on 16 vCPUs (Intel Xeon).", "PBEsol Fermi sheets at 295 K, with their orbits in a magnetic field, in our DFT code, in which at least one calculation stopped for want of memory: 662 s on 16 vCPUs (Intel Xeon).", "PBEsol Fermi sheets at 295 K, with their orbits in a magnetic field, in our DFT code (14 atoms): 125 s on 16 vCPUs (AMD EPYC).", "LAK Fermi sheets at 295 K, with their orbits in a magnetic field, in our DFT code, in which at least one calculation stopped for want of memory: 550 s on 16 vCPUs (Intel Xeon).", "LAK Fermi sheets at 295 K, with their orbits in a magnetic field, in our DFT code (14 atoms): 207 s on 16 vCPUs (Intel Xeon).", "HSE06 Fermi sheets at 295 K, with their orbits in a magnetic field, in our DFT code, in which at least one calculation stopped for want of memory: 853 s on 16 vCPUs (Intel Xeon).", "HSE06 Fermi sheets at 295 K, with their orbits in a magnetic field, in our DFT code (14 atoms): 412 s on 16 vCPUs (Intel Xeon).", "r²SCAN with spin–orbit coupling Fermi sheets at 295 K, with their orbits in a magnetic field, in our DFT code, in which at least one calculation stopped for want of memory, 2 runs: 171 to 202 s each on 16 vCPUs (AMD EPYC, Intel Xeon).", "r²SCAN with spin–orbit coupling Fermi sheets at 295 K, with their orbits in a magnetic field, in our DFT code (14 atoms): 149 s on 32 vCPUs (AMD EPYC).", "r²SCAN Fermi sheets at 295 K, for the sum over their triangles, in our DFT code (14 atoms): 3,173 s on 16 vCPUs (Intel Xeon).", "PBEsol Fermi sheets at 295 K, for the sum over their triangles, in our DFT code (14 atoms): 1,397 s on 16 vCPUs (AMD EPYC 9755).", "LAK Fermi sheets at 295 K, for the sum over their triangles, in our DFT code (14 atoms): 1,377 s on 16 vCPUs (AMD EPYC).", "HSE06 Fermi sheets at 295 K, for the sum over their triangles, in our DFT code (14 atoms): 2,854 s on 16 vCPUs (AMD EPYC).", "r²SCAN with spin–orbit coupling Fermi sheets at 295 K, for the sum over their triangles, in our DFT code, in which at least one calculation stopped for want of memory: 478 s on 16 vCPUs (Intel Xeon).", "r²SCAN with spin–orbit coupling Fermi sheets at 295 K, for the sum over their triangles, in our DFT code, in which at least one calculation stopped for want of memory (14 atoms): 462 s on 32 vCPUs (AMD EPYC).", "r²SCAN with spin–orbit coupling Fermi sheets at 295 K, for the sum over their triangles, in our DFT code (14 atoms): 2,072 s on 32 vCPUs (AMD EPYC)."]}